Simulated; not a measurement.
{"step": "SiH3CH3* → SiH2CH3* + H*", "covered_by": "Nb*, 26 in the cell, or 16.9 a nm²", "face": "NbSi₂(10-12)", "about": "Part of a network of reactions for the thermal atomic layer deposition of NbSi2 on itself. The slab was cut from the crystal at rev-vdW-DF2's lattice (a = 4.810, c = 6.607 Å), and is 7.6 Å thick, with its lowest 52% of atoms held and Si outermost. In rev-vdW-DF2 it had the lowest surface energy, by only 1 to 3%, of 24 endings of 6 low-index faces that aren't polar, each in its smallest cell, at chemical potentials midway between those of the film's equilibria with its two neighbouring solids. In rev-vdW-DF2's tests of this slab with Cl, CO and an adatom, a finer k-mesh than the energies' moved an energy of adsorption by up to 0.006 eV (0.5%), a wider cell (where the site was the same) by 0.01 eV (1.0%), and more held layers by 0.03 eV (2.5%), where the percentages are of those energies' mean size.", "method": "Plane-wave PAW DFT in our DFT code. rev-vdW-DF2 made the structures and vibrations, from starts that learned potentials proposed, and r²SCAN+rVV10, optB88-vdW and RPBE are single points on those structures. optB88-vdW is close kin to rev-vdW-DF2, so their agreement shows little. RPBE has no dispersion, so it binds large fragments too weakly, to the slab and to each other. A star marks what is adsorbed. Energies are electronic, with no zero-point energy unless they say so. PET-MAD ran with D3 dispersion. The slab is Nb27Si60, with its lowest 45 atoms held, in a cell of 1.53 nm² by 27.5 Å, with a dipole correction. Its k-mesh is 2×2 shifted for structures and 3×3 shifted for energies, which are extrapolated from a Gaussian smearing of 0.2 eV. Each energy had a search for lower electronic states. rev-vdW-DF2's also tested for a magnet, and the other methods have spin only where it found one. In a bond or a structure the slab's atoms are marked (s) and the layer's (l), and z is from the slab's highest atom under the layer alone. Atoms count as bonded within 1.22 times the sum of their covalent radii plus 0.1 Å, and hollows of different stacking aren't told apart. Wavenumbers are with the slab held still, so by the reduced mass the stretch of a bond to one of its atoms is too low, by up to about half where that atom is much the lighter. The layer is held still too, so the stretch of a heavy atom's bond to one of its light atoms can be several times too low. The layer serves as the surface. Its atoms stay near their places in the lowest arrangement found in which all touch the slab, and none of the slab's moves by over about 1.8 Å. Each energy is taken against that layer alone. Whatever the equation names is added to the whole layer. Whether such a layer would form, or last at a process's temperature, isn't tested here. Each reactant and product is at its lowest found, in a cell of its own with the whole layer.", "the_layer_alone_in_rev-vdW-DF2": {"copies_by_their_bonds": {"Nb to 1 Si": 9, "Nb to 1 Nb and 2 Si": 4, "Nb to 2 Nb and 5 Si": 3, "Nb to 1 Nb and 3 Si": 3, "Nb to 3 Nb and 4 Si": 3, "Nb to 2 Nb and 3 Si": 2, "Nb to 1 Nb and 1 Si": 1, "Nb to 2 Nb and 4 Si": 1}, "contacts_of_bonding_length_between_copies": {"Nb–Nb": 82}, "it_rebuilds_the_face": "It moves atoms of the slab by up to about 1.8 Å."}, "search": "The learned potential PET-MAD began 18 scans and 40 guesses with the bonds half made, and refined the lowest. DFT tried 4 of its lowest paths, and a lower one may exist. Moves between sites are taken to be faster than the step.", "known_errors": ["Against 15 barriers of small molecules on Ru, Rh, Ir and NiAl, derived from measurements (three are those of functionals that match molecular beams, one of them RPBE), the mean absolute error was 0.41 eV (46% of the mean size) in rev-vdW-DF2, 0.50 (55%) in r²SCAN+rVV10, 0.35 (39%) in optB88-vdW and 0.16 (18%) in RPBE. On average rev-vdW-DF2 put the 7 from the gas 0.56 eV (77%) too low, the 5 splittings on the surface 0.29 eV (31%) too low and the 3 recombinations 0.28 eV (22%) too high. In rev-vdW-DF2, 29 differences between them of over 0.2 eV (0.87 on average) were 58% off, and 86% had the right sign. So rev-vdW-DF2 missed our pass mark (0.2 eV and 25%, with differences under 50% off and 85% right in sign). RPBE met it. Trends between faces are barely tested. No measured case had a halogen, a precursor or a large ligand, or was on Mo or a silicide.", "That check is of clean faces. Among spectators only two values were checked, water's binding among O on Ru and CO's barrier to burning among O on Rh (with 0.44 of a layer, against the measured 0.5), and the mean absolute error was 0.18 eV (20% of the mean size) in rev-vdW-DF2, 0.33 (37%) in r²SCAN+rVV10, 0.18 (21%) in optB88-vdW and 0.27 (30%) in RPBE. These are too few for a pass.", "A lower arrangement may exist. A fragment that is no step's reactant has seldom had such a start.", "Of 161 random states and tops on covered faces, a search twice as long from another seed found one lower by over 0.1 eV for 29 (18%), by 1.12 eV at most, and only a higher one for 25. It found one for 1 of the 2 that had none.", "In 14 random cases with no spin in the narrower cells, VASP's r²SCAN+rVV10 gave the saddles' heights over their two ends within 0.008 eV of this program's on average (1.0% of their mean size), and 0.04 eV at worst."], "outcome": "On the lowest proposed path DFT found no saddle, and its start relaxed straight to the products. The top is no stationary point: DFT relaxed it with its reacting coordinates held where PET-MAD's path was highest, and with springs on any other bond within the adsorbate that was about to part.", "top_above_the_free_molecule_eV": {"covered": {"r²SCAN+rVV10": -2.4, "optB88-vdW": -1.99, "RPBE": -1.39, "signs": "agree"}, "clean": {"rev-vdW-DF2": -0.82, "r²SCAN+rVV10": -0.88, "optB88-vdW": -0.65, "RPBE": -0.06}}, "top_above_the_products_eV": {"covered": {"r²SCAN+rVV10": 1.08, "RPBE": 0.86}, "clean": {"rev-vdW-DF2": 0.72, "r²SCAN+rVV10": 0.81, "optB88-vdW": 0.65, "RPBE": 0.65}}, "rates": {"about": "By transition-state theory, at kT/h over the highest in free energy of the top and the two sides, with no tunnelling, diffusion or count of equivalent paths. Where two fragments meet, a constant is per site, and is to be multiplied by both coverages. The adsorbate's atoms vibrate harmonically on a rigid slab, with imaginary modes and those under 50 cm⁻¹ raised to that, which understates the entropy of what is loosely bound. They leave out the layer's own vibrations and the entropy of its arrangements. The reactants apart have no energy here, so no rise to them is counted.", "°C": [200, 300, 400], "backward": {"rev-vdW-DF2_zero_point_change_to_the_top_eV": -0.01, "rev-vdW-DF2_prefactor_over_the_top_at_300_°C_per_s": "4.3e+13", "log10_rate_constant_per_s": {"rev-vdW-DF2": [2.4, 4.4, 5.8], "r²SCAN+rVV10": [2.1, 4.2, 5.6], "optB88-vdW": [2.4, 4.4, 5.8], "RPBE": [4.5, 6.2, 7.3], "range": [2.4, 2.0, 1.7], "range_without_RPBE": [0.3, 0.2, 0.2]}}}, "in_rev-vdW-DF2": {"apart": {"SiH2CH3*": "C to 1 Nb; H to 1 Nb (×3); Si to 4 Nb", "H*": "H to 3 Nb"}, "along_the_path": {"top": {"eV_against_the_top_on_the_structures_mesh": 0.0, "parting_Si5–H7_Å": 2.21, "bonded": "Si to 3 Nb; H to 1 Nb; H to 2 Nb (×2)"}, "after": {"eV_against_the_top_on_the_structures_mesh": -0.49, "parting_Si5–H7_Å": 3.18, "bonded": "Si to 3 Nb; H to 1 Nb; H to 3 Nb; H to 2 Nb"}}, "at_the_top": {"bonds_to_the_slab_Å": {"Si5–Nb(l)": [2.59, 2.72, 2.73], "H6–Nb(l)": [2.01], "H7–Nb(l)": [1.98, 2.0], "H8–Nb(l)": [2.06, 2.14]}, "own_bonds_Å": {"C1–H2": 1.1, "C1–H3": 1.1, "C1–H4": 1.1, "C1–Si5": 1.89, "Si5–H6": 1.62, "Si5–H8": 1.73}, "bader_charge_e": -1.07, "bader_charges_e": {"C1": -0.7, "H2": 0.02, "H3": 0.01, "H4": 0.02, "Si5": 1.3, "H6": -0.65, "H7": -0.48, "H8": -0.59}, "work_function_eV": {"the_layer_alone": 4.13, "with_it": 4.14}, "wavenumbers_cm-1": "286i 63 96 105 135 227 264 553 665 693 761 775 909 1084 1092 1131 1193 1221 1394 1405 1442 2937 3015 3025"}}, "notes": ["In rev-vdW-DF2 the top's layer and slab, relaxed by themselves, lie 0.48 eV below the layer against which the reactant is taken, so no energy or rate is taken from the reactant's state."], "doubts": ["Some of these results are doubtful; see the notes after them."], "notes_on_the_results": {"doubts": ["SiH2CH3* moves an atom of the slab or the layer by 1.55 Å, so it doesn't simply lie on the face as that was cut.", "In rev-vdW-DF2 4 of 5 starts of SiH2CH3* didn't stay as they were. The lowest of those became SiHCH3* + H*, 0.54 eV below the given state, which may be short-lived.", "H* moves an atom of the slab or the layer by 1.6 Å, so it doesn't simply lie on the face as that was cut.", "In rev-vdW-DF2 2 of 5 starts of H* didn't stay as they were. The lowest of those moved an atom of the surface by 1.6 Å, 0.04 eV above the given state.", "The top moves an atom of the slab or the layer by 1.64 Å, so it doesn't simply lie on the face as that was cut.", "The layer itself may not last. In rev-vdW-DF2 a structure of it in which one of the slab's atoms left its site lay 1.15 eV lower, and was set aside."]}, "run_times": ["a search for a fragment's layers with the learned potential PET-MAD (117 atoms): 2,998 s on 16 vCPUs (AMD EPYC).", "anneals by molecular dynamics, and relaxations with a learned potential, and not DFT (113 atoms): 100 s on one shared H100.", "relaxations with a learned potential, and not DFT (113 atoms): 2 s on one shared H100.", "rev-vdW-DF2 relaxation of a slab in our DFT code, 5 runs (113 atoms): 187 to 386 s each on 16 vCPUs (AMD EPYC, Intel Xeon).", "rev-vdW-DF2 single point on a slab in our DFT code, with a search for lower electronic states, 6 runs (113 to 121 atoms): 66 to 1,297 s each on 16 vCPUs (AMD EPYC, Intel Xeon).", "a search for a fragment's poses with the learned potential PET-MAD (121 atoms): 759 s on 16 vCPUs (AMD EPYC).", "a search for a step's saddles with the learned potential PET-MAD, 2 runs (121 atoms): 1,490 to 1,577 s each on 16 vCPUs (AMD EPYC).", "rev-vdW-DF2 search for a saddle and its ends in our DFT code, with the learned potential PET-MAD choosing the steps (121 atoms): 3,963 s on 16 vCPUs (Intel Xeon).", "r²SCAN+rVV10 single point on a slab in our DFT code, with a search for lower electronic states, 3 runs (113 to 121 atoms): 300 to 505 s each on 16 vCPUs (AMD EPYC, Intel Xeon).", "optB88-vdW single point on a slab in our DFT code, with a search for lower electronic states, 3 runs (113 to 121 atoms): 182 to 286 s each on 16 vCPUs (Intel Xeon).", "RPBE single point on a slab in our DFT code, with a search for lower electronic states, 3 runs (113 to 121 atoms): 103 to 224 s each on 16 vCPUs (Intel Xeon).", "rev-vdW-DF2 force constants of an adsorbate by finite differences in our DFT code, 2 runs (121 atoms): 1,134 to 1,190 s each on 16 vCPUs (Intel Xeon)."]}